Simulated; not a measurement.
{"formula": "CaSeO3", "space_group": "Pnma", "property": "orbital make-up of the electronic states", "method": {"name": "r²SCAN, with Löwdin's projections of the states", "program": "our DFT code", "known_error": "In our tests on 61 crystals, our DFT code and VASP agreed within 0.05 eV on a centre and 1 point on a share nine times in ten, but another choice of orbitals often changes a share by 10 to 60% of itself, and typically moves a centre by 0.1 eV, or by 0.3 for an early metal's d and 0.7 for a metal's p."}, "notes": ["Our DFT code projects the states on free atoms' orbitals, made orthogonal by Löwdin's method, and our own script averages over energy, so counts and shares are approximate.", "A shell's centre is the mean energy of the middle 80% of its filled states, over all its element's atoms, and its marks are the means around their 10% and 90% points. Its count includes its share of the bonds, so a formally empty shell has one too.", "What a shell has below the lowest energy that is counted, as in the 2s bands of N, O and F, is left out, so its count can be short.", "Energies are from the valence-band top, and states are counted down to −12 eV. A shell may have gaps between its marks, so its centre is a mean and needn't be a level. Weight in a distant band can pull a mark far out, and the centre too.", "The shares of the highest filled and the lowest empty state are means over any states that are degenerate with them. Those within 0.3 eV can differ, since a flatter band nearby can outweigh that state.", "The rest of the states lies in shells that aren't named, such as most elements' outer s, or in no orbital, as between the atoms. Most metals' empty p shells aren't projected on, so their neighbours' counts and shares take in part of that weight.", "The empty d shell of Ca is projected on for the shares, and not for the counts.", "The d shell of Ca is wide enough to take in part of the neighbours' states, so its weight in the filled states can be too high.", "These states are calculated without spin–orbit coupling, which would split Se 4p.", "The remaining notes are on the crystal's structure and ground state.", "The gap in r²SCAN is typically 20 to 30% too narrow, by our tests."], "caution": "The crystal's structure or ground state is in some doubt; see the notes after the results.", "values": {"filled_shells": {"Se 4p": {"electrons_per_atom": 2.1, "centre_eV": -4.88, "lower_mark_eV": -5.9, "upper_mark_eV": -1.3}, "O 2p": {"electrons_per_atom": 5.0, "centre_eV": -2.67, "lower_mark_eV": -5.7, "upper_mark_eV": -0.8}}, "shares_within_0.3_eV_of_the_valence_band_top_percent": {"O 2p": 68, "Se 4p": 15, "Ca 3d": 2, "the rest": 16}, "shares_within_0.3_eV_of_the_conduction_band_bottom_percent": {"Se 4p": 40, "Ca 3d": 21, "O 2p": 20, "the rest": 19}, "shares_of_the_highest_filled_state_percent": {"O 2p": 70, "Se 4p": 13, "the rest": 17}, "shares_of_the_lowest_empty_state_percent": {"Se 4p": 49, "O 2p": 18, "Ca 3d": 15, "the rest": 19}}, "structure": {"cell": {"a": 6.44, "b": 8.346, "c": 5.362}, "sites": [["Ca", "4a", 0, 0, 0], ["Se", "4c", 0.0287, 0.25, 0.4834], ["O", "4c", 0.0794, 0.25, 0.796], ["O", "8d", 0.1724, 0.0923, 0.3731]], "relaxed_in": "r²SCAN", "starting_structure": "a calculated one from the Alexandria database"}, "ground_state": {"method": "r²SCAN", "program": "our DFT code", "energy_above_hull_meV_per_atom": 22, "magnetic_order": "none"}, "notes_on_the_results": {"notes": ["The remaining notes are on the crystal's structure and ground state.", "The crystal lies 22 meV per atom above another structure of this formula, one from the Materials Project in space group P2_1/c."]}, "run_times": {"this_property": ["Our DFT code, r²SCAN single point with density of states, 2 runs (20 atoms, 60 k-points, 693-point k-mesh for the density of states): 22 to 28 s each on 16 vCPUs (AMD EPYC).", "Of these, the runs added for the analysis of the shells (methods run: r²SCAN) used 5.9 vCPU-minutes.", "Of these, the runs added for the analysis of the band edges (methods run: r²SCAN) used 7.5 vCPU-minutes.", "A calculation may also rest on runs that weren't added for it."]}}